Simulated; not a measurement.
{"material": "amorphous Si₆₈Ca₃₂ oxynitride with 23% N", "nominal_atomic_percent": {"Ca": 12.77, "N": 13.82, "O": 46.28, "Si": 27.13}, "how_its_cells_were_made": "The learned potential PET-MAD-S 1.6 cooled 6 melts of about 102 atoms (starting temperature 3700 to 4400 K) at 81 to 96 K/ps, with its pressure corrected to DFT's, to 45% of their starting temperature, and then to 300 K in a few ps. VASP, in r²SCAN+rVV10 without spin, then relaxed each glass's atoms and volume at 0 K. Springs kept the hot anions from pairing. So fast a quench leaves more disorder than a real glass has, and the composition may really crystallise or unmix.", "cell": "Number 5 of 6. One cell's values scatter about the glass's.", "atoms_in_the_cell": {"Ca": 13, "N": 14, "O": 46, "Si": 27}, "structure": {"method": "A learned potential's quench, last relaxed in r²SCAN+rVV10 by our DFT code.", "cubic_cell_side_angstrom": 10.979, "positions_angstrom": {"Ca": [[3.74, 4.82, 3.53], [5.65, 8.24, 6.92], [8.38, 5.97, 8.1], [7.29, 1.33, 2.43], [1.13, 8.9, 1.29], [2.5, 5.77, 6.47], [2.09, 0.67, 9.85], [1.05, 10.97, 3.9], [8.47, 4.78, 1.64], [5.44, 3.28, 10.89], [4.56, 0.28, 5.95], [0.2, 5.49, 10.48], [10.29, 7.41, 4.33]], "N": [[4.68, 5.81, 7.33], [8.75, 2.25, 7.35], [4.26, 8.79, 2.8], [3.34, 9.8, 0.15], [2.24, 7.31, 10.66], [0.44, 1.56, 8.16], [3.43, 9.16, 5.84], [6.0, 1.94, 6.64], [3.02, 0.26, 2.75], [3.88, 2.97, 1.97], [0.9, 10.4, 6.38], [9.45, 10.56, 7.94], [9.3, 1.52, 10.03], [5.45, 4.16, 4.99]], "O": [[9.01, 4.3, 9.96], [6.36, 5.1, 0.83], [7.73, 8.27, 7.94], [0.2, 10.76, 0.16], [5.82, 7.68, 0.74], [7.01, 4.34, 7.27], [8.45, 5.71, 3.66], [6.56, 9.95, 5.78], [1.57, 1.9, 5.58], [10.23, 7.92, 8.53], [6.71, 6.38, 5.76], [10.28, 3.35, 5.28], [6.95, 2.67, 9.26], [2.96, 0.72, 7.5], [1.31, 2.35, 0.8], [7.8, 2.46, 4.67], [1.76, 4.46, 4.85], [9.36, 9.33, 5.58], [4.37, 7.88, 9.05], [5.93, 6.59, 3.21], [0.76, 5.75, 8.24], [10.54, 7.43, 0.64], [1.25, 7.78, 6.68], [2.23, 4.69, 0.59], [7.97, 10.44, 3.58], [7.6, 2.77, 0.75], [10.41, 9.66, 2.86], [3.41, 2.52, 10.33], [2.31, 9.28, 8.58], [10.0, 1.74, 1.69], [10.65, 4.33, 1.59], [5.33, 1.65, 3.95], [8.82, 9.11, 10.23], [7.81, 8.05, 4.3], [8.23, 6.65, 10.96], [3.87, 6.28, 1.7], [3.42, 6.79, 4.57], [8.38, 8.43, 1.77], [5.23, 0.42, 1.66], [8.61, 10.88, 1.17], [9.85, 0.8, 5.4], [1.65, 8.63, 3.69], [6.36, 6.29, 9.39], [0.8, 2.52, 3.32], [9.97, 6.49, 6.36], [4.13, 5.42, 10.1]], "Si": [[5.83, 5.08, 6.32], [1.48, 1.02, 7.0], [8.31, 2.89, 10.26], [7.1, 2.69, 7.62], [9.81, 1.26, 8.41], [4.79, 6.29, 8.9], [8.92, 9.82, 2.38], [3.16, 8.35, 4.27], [3.08, 8.59, 9.93], [5.0, 7.41, 2.15], [6.61, 6.43, 0.03], [7.22, 6.55, 4.19], [6.11, 2.62, 5.11], [9.08, 7.98, 0.37], [4.22, 1.44, 2.62], [8.97, 9.03, 8.6], [9.89, 0.66, 0.41], [2.09, 9.22, 6.9], [0.86, 3.16, 4.82], [2.76, 3.09, 0.69], [0.18, 2.86, 1.85], [10.17, 10.48, 6.4], [3.09, 6.04, 0.27], [7.82, 9.52, 4.95], [9.13, 2.26, 5.68], [0.05, 6.95, 7.47], [3.94, 10.18, 1.72]]}}, "density": {"method": "The volume that VASP's r²SCAN+rVV10 gave after the learned potential's quench.", "known_error": "It was 4% from the measured density (root mean square) in 45 oxide glasses and dense films.", "g_per_cm3": 2.77}, "thermal_conductivity": {"method": "Calculated by the harmonic theory of Allen and Feldman, in r²SCAN+rVV10 without spin, by our plane-wave PAW DFT code. That relaxed the cell's atoms again at its volume, to 0.003 eV/Å, and found its force constants by perturbation theory, at 500 eV and Γ. They were interpolated to 4×4×4 wavevectors, with the long-ranged forces of the Born charges. A mode's diffusivity sums its couplings to the others by the heat flux, and we gave that sum's delta function a Gaussian's standard deviation of 1.4 meV, which is four spacings of the lower half of the modes. The modes have Bose–Einstein statistics, and the structure is frozen at every temperature. Anharmonicity, the long free paths of sound waves, any electrons' heat and a film's interfaces are left out.", "known_error": "It usually reads low, and it failed its check on films. For about 55 bulk oxide glasses at room temperature, it gave a median 0.8 of the measured value, and 0.65 to 1.1 for eight in ten. About a quarter of those were measured as diffusivities, which we multiplied by our own heat capacities. For 19 oxide and nitride films the median was 0.8 too, but that range was 0.5 to 1.6, and it predicted the changes between one laboratory's films no better than assuming none. In–Zn and In–Ga–Zn oxides read 0.45 to 0.75, and no oxide of Hf or Zr could be checked. Other temperatures are nearly unchecked, and the cold values can be much lower still, as Si₃N₄'s was at 100 K.", "at_300_k_w_per_m_k": 0.911, "along_x_y_and_z_at_300_k_w_per_m_k": [0.859, 0.842, 1.03], "by_temperature_w_per_m_k": {"100 K": 0.44, "150 K": 0.627, "200 K": 0.754, "250 K": 0.845, "300 K": 0.911, "400 K": 1.0, "500 K": 1.06, "600 K": 1.09}}, "dielectric_response": {"method": "Perturbation theory in r²SCAN+rVV10 by our DFT code, on a shifted 2×2×2 mesh, with the ions' part from the harmonic modes at Γ. One soft mode can dominate that part in a cell.", "known_error": "These weren't themselves checked against measurements. In 356 oxide cells both constants were a median 2% above those of a method in VASP, whose static constant erred by about 25% against measured oxides. That one was 1.6 to 1.8 times too high for five of nine films with much La or Zr, and only 0.4 to 0.6 of the four highest measured constants, those of Nb₂O₅, SrTa₂O₆, LaLuO₃ and a bismuth borate.", "electronic_dielectric_constant": 2.88, "static_dielectric_constant": 7.91, "mean_born_charges_e": {"Ca": 2.38, "N": -2.16, "O": -1.83, "Si": 3.09}}, "run_times": ["r²SCAN+rVV10 relaxation, perturbation theory with a field and Allen–Feldman sums in our DFT code (100 atoms): 454 s on 16 vCPUs (AMD EPYC)."]}